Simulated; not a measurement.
{"formula": "La2PdPt3As4", "space_group": "P-4m2", "property": "orbital make-up of the electronic states", "method": {"name": "r²SCAN, with Löwdin's projections of the states", "program": "our DFT code", "known_error": "In our tests on 61 crystals, our DFT code and VASP agreed within 0.05 eV on a centre and 1 point on a share nine times in ten, but another choice of orbitals often changes a share by 10 to 60% of itself, and typically moves a centre by 0.1 eV, or by 0.3 for an early metal's d and 0.7 for a metal's p."}, "notes": ["Our DFT code projects the states on free atoms' orbitals, made orthogonal by Löwdin's method, and our own script averages over energy, so counts and shares are approximate.", "A shell's centre is the mean energy of the middle 80% of its filled states, over all its element's atoms, and its marks are the means around their 10% and 90% points. Its count includes its share of the bonds, so a formally empty shell has one too.", "Energies are from the Fermi level, and states are counted down to −12 eV, or −17 for La 5d, As 4s and As 4p. A shell may have gaps between its marks, so its centre is a mean and needn't be a level. Weight in a distant band can pull a mark far out, and the centre too.", "Densities of states are of both spins, and are converged to about 5%, except beside narrow peaks and in dips. Those at the Fermi level are averaged over about 0.1 eV, so beside a steep edge they take in its tail.", "The rest of the states lies in shells that aren't named, such as most elements' outer s, or in no orbital, as between the atoms. Most metals' empty p shells aren't projected on, so their neighbours' counts and shares take in part of that weight.", "The d shell of La is wide enough to take in part of the neighbours' states, so its weight in the filled states and at the Fermi level can be too high.", "The f shell of La is empty in the free atom, so its count is mixed in from other states, and its weight in the filled states and at the Fermi level depends much on the projection.", "These states are calculated without spin–orbit coupling, which would split Pt 5d."], "values": {"filled_shells": {"La 5d": {"electrons_per_atom": 2.1, "centre_eV": -3.05, "lower_mark_eV": null, "upper_mark_eV": -0.6}, "La 4f": {"electrons_per_atom": 0.2, "centre_eV": -2.03, "lower_mark_eV": -5.2, "upper_mark_eV": -0.3}, "Pd 4d": {"electrons_per_atom": 9.2, "centre_eV": -3.22, "lower_mark_eV": -5.0, "upper_mark_eV": -1.3}, "Pt 5d": {"electrons_per_atom": 8.8, "centre_eV": -4.0, "lower_mark_eV": -6.0, "upper_mark_eV": -1.7}, "As 4s": {"electrons_per_atom": 1.6, "centre_eV": -11.74, "lower_mark_eV": -13.1, "upper_mark_eV": -4.6}, "As 4p": {"electrons_per_atom": 3.5, "centre_eV": -4.34, "lower_mark_eV": -6.8, "upper_mark_eV": -0.9}}, "states_at_the_fermi_level_per_eV_per_atom": 0.26, "mean_states_per_eV_per_atom_in_ranges_from_the_fermi_level": {"−1.5 to 0 eV": 0.52, "−0.3 to 0 eV": 0.3, "0 to 0.3 eV": 0.29, "0 to 1.5 eV": 0.36}, "shares_at_the_fermi_level_percent": {"As 4p": 35, "Pt 5d": 22, "La 5d": 18, "Pd 4d": 10, "La 4f": 5, "As 4s": 4, "the rest": 7}, "states_at_the_fermi_level_per_eV_per_atom_of_its_element": {"La 5d": 0.23, "La 4f": 0.07, "Pd 4d": 0.25, "Pt 5d": 0.19, "As 4s": 0.024, "As 4p": 0.23}}, "structure": {"cell": {"a": 4.489, "c": 9.818}, "sites": [["La", "2g", 0, 0.5, 0.2485], ["Pd", "1a", 0, 0, 0], ["Pt", "1b", 0.5, 0.5, 0], ["Pt", "2g", 0, 0.5, 0.6159], ["As", "1c", 0.5, 0.5, 0.5], ["As", "1d", 0, 0, 0.5], ["As", "2g", 0, 0.5, 0.8694]], "relaxed_in": "r²SCAN", "starting_structure": "a calculated one from the Alexandria database"}, "ground_state": {"method": "r²SCAN", "program": "our DFT code", "energy_above_hull_meV_per_atom": 39, "magnetic_order": "none"}, "notes_on_the_results": {"notes": ["Part of La 5d lies far down, among the s bands, which pull its lower mark down to −9.1 eV, so that isn't given as a value.", "Within 1.5 eV of the Fermi level the density of states, per eV and atom and averaged over about 0.1 eV, is highest (0.72) at −0.70 eV. Within 1.5 eV of the Fermi level it is lowest (0.26) at the Fermi level."]}, "run_times": {"this_property": ["Our DFT code, r²SCAN single point with density of states (10 atoms, 256 k-points, 1,575-point k-mesh for the density of states): 41 s on 16 vCPUs (AMD EPYC)."]}}